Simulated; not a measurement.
{"formula": "Ac2CuAlO6", "space_group": "P4/mmm", "property": "orbital make-up of the electronic states", "method": {"name": "r²SCAN, with Löwdin's projections of the states", "program": "our DFT code", "known_error": "In our tests on 61 crystals, our DFT code and VASP agreed within 0.05 eV on a centre and 1 point on a share nine times in ten, but another choice of orbitals often changes a share by 10 to 60% of itself, and typically moves a centre by 0.1 eV, or by 0.3 for an early metal's d and 0.7 for a metal's p."}, "notes": ["Our DFT code projects the states on free atoms' orbitals, made orthogonal by Löwdin's method, and our own script averages over energy, so counts and shares are approximate.", "A shell's centre is the mean energy of the middle 80% of its filled states, over all its element's atoms, and its marks are the means around their 10% and 90% points. Its count includes its share of the bonds, so a formally empty shell has one too.", "What a shell has below the lowest energy that is counted, as in the 2s bands of N, O and F, is left out, so its count can be short.", "Energies are from the valence-band top, and states are counted down to −12 eV. A shell may have gaps between its marks, so its centre is a mean and needn't be a level. Weight in a distant band can pull a mark far out, and the centre too.", "The shares of the highest filled and the lowest empty state are means over any states that are degenerate with them. Those within 0.3 eV can differ, since a flatter band nearby can outweigh that state.", "The rest of the states lies in shells that aren't named, such as most elements' outer s, or in no orbital, as between the atoms. Most metals' empty p shells aren't projected on, so their neighbours' counts and shares take in part of that weight.", "The d shell of Ac is wide enough to take in part of the neighbours' states, so its weight in the filled states can be too high.", "The f shell of Ac is empty in the free atom, so its count is mixed in from other states, and its weight in the filled states depends much on the projection.", "The values leave out spin–orbit coupling.", "The remaining notes are on the crystal's structure and ground state.", "r²SCAN can choose the wrong magnetic order, or give one to a crystal that really has none."], "caution": "The crystal's structure or ground state is in some doubt; see the notes after the results.", "structure": {"cell": {"a": 3.892, "c": 7.772}, "sites": [["Cu", "1a", 0, 0, 0], ["Al", "1b", 0, 0, 0.5], ["Ac", "2h", 0.5, 0.5, 0.2483], ["O", "2e", 0, 0.5, 0.5], ["O", "2f", 0, 0.5, 0], ["O", "2g", 0, 0, 0.2551]], "relaxed_in": "r²SCAN", "starting_structure": "a calculated one from the Alexandria database"}, "values": {"filled_shells": {"Cu 3d": {"electrons_per_atom": 8.9, "centre_eV": -3.74, "lower_mark_eV": -5.6, "upper_mark_eV": -1.4}, "Al 3p": {"electrons_per_atom": 0.6, "centre_eV": -4.22, "lower_mark_eV": -5.8, "upper_mark_eV": -2.0}, "Ac 6d": {"electrons_per_atom": 1.0, "centre_eV": -2.99, "lower_mark_eV": -5.2, "upper_mark_eV": -1.4}, "Ac 5f": {"electrons_per_atom": 0.4, "centre_eV": -2.67, "lower_mark_eV": -5.8, "upper_mark_eV": -1.0}, "O 2p": {"electrons_per_atom": 4.9, "centre_eV": -2.56, "lower_mark_eV": -5.3, "upper_mark_eV": -0.9}}, "shares_within_0.3_eV_of_the_valence_band_top_percent": {"O 2p": 76, "Cu 3d": 20, "the rest": 4}, "shares_within_0.3_eV_of_the_conduction_band_bottom_percent": {"O 2p": 47, "Cu 3d": 46, "Al 3p": 1, "the rest": 6}, "shares_of_the_highest_filled_state_percent": {"O 2p": 76, "Cu 3d": 21, "the rest": 3}, "shares_of_the_lowest_empty_state_percent": {"Cu 3d": 51, "O 2p": 37, "Al 3p": 4, "the rest": 8}}, "ground_state": {"method": "r²SCAN", "program": "our DFT code", "energy_above_hull_meV_per_atom": 17, "magnetic_order": "antiferromagnetic"}, "notes_on_the_results": {"notes": ["The remaining notes are on the crystal's structure and ground state.", "Without a U, the gap in r²SCAN of a compound with moments on an open d shell can be several times too narrow."]}, "run_times": {"this_property": ["Our DFT code, r²SCAN single point with density of states (20 atoms, 6×6×6 k-mesh, 11×11×11 k-mesh for the density of states, spin-polarised): 77 s on 16 vCPUs (Intel Xeon)."]}}